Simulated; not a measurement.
{"formula": "CsTm(SeO3)Cl2", "space_group": "P2_1/c", "property": "elastic stiffness", "method": {"name": "r²SCAN, from the stresses under strains of about 1% with the atoms relaxed, at 0 K", "program": "our DFT code", "known_error": "In our tests of r²SCAN on semiconductors and insulators without moments, the bulk modulus was typically 6% from the measured one (167 crystals), and the shear modulus 4%, mostly too high (57)."}, "notes": ["The constants are the independent ones, in Voigt's notation, with x along a and y in the plane of a and b.", "The first three moduli are a polycrystal's, as Hill's means of Reuss's and Voigt's bounds, and they give the sound speeds and the Debye temperature. The hydrostatic bulk modulus is a single crystal's, in the limit of zero pressure. The minimum conductivity is Cahill's estimate of what vibrations alone would carry in the same solid fully disordered, at high temperature, and isn't the crystal's.", "An elastically stable crystal can still have unstable vibrations.", "With 4f held in the core, any softening from those electrons' order or their response to a strain is left out. In our tests on 19 such crystals of trivalent lanthanides, eight of them elements, the bulk modulus was typically 4% from the measured one.", "The remaining notes are on the crystal's structure and ground state.", "Tm is calculated as trivalent, with its 4f electrons held in the core, so their moment and levels are left out. Its PAW file is pslibrary's, regenerated with an added f projector that was set by agreement with VASP.", "Tm's empty 4f level may really lie below the conduction band, and narrow the gap.", "The gap in r²SCAN is usually too narrow, unless a real 4f level lies inside it."], "caution": "Some of these results are doubtful; see the notes after them.", "structure": {"cell": {"a": 6.568, "b": 6.87, "c": 17.923, "beta": 102.55}, "sites": [["Cs", "4e", 0.2471, 0.2069, 0.0564], ["Tm", "4e", 0.136, 0.6696, 0.2573], ["Se", "4e", 0.3621, 0.1753, 0.2928], ["Cl", "4e", 0.1184, 0.6844, 0.1109], ["Cl", "4e", 0.2278, 0.6473, 0.4061], ["O", "4e", 0.1774, 0.1541, 0.754], ["O", "4e", 0.183, -0.0074, 0.265], ["O", "4e", 0.4867, 0.6643, 0.271]], "relaxed_in": "r²SCAN", "starting_structure": "a measured one from the Crystallography Open Database"}, "values": {"bulk_modulus_GPa": 27.4, "shear_modulus_GPa": 13.7, "young_modulus_GPa": 35.3, "poisson_ratio": 0.29, "elastically_stable": true, "elastic_constants_GPa": {"C11": 101, "C12": 21.7, "C13": 10.2, "C22": 99.1, "C23": 5.8, "C33": 28.5, "C44": 4.5, "C55": 7.5, "C66": 16.0, "C15": 0.4, "C25": 1.3, "C35": 4.5, "C46": -2.3}, "density_g_per_cm3": 4.2, "hydrostatic_bulk_modulus_GPa": 21.0, "bulk_modulus_bounds_GPa": [21.0, 33.8], "shear_modulus_bounds_GPa": [9.1, 18.3], "universal_anisotropy_index": 5.7, "bulk_over_shear_modulus": 2.0, "young_moduli_along_x_y_z_GPa": [93.3, 93.9, 24.7], "linear_compressibilities_along_x_y_z_per_TPa": [4.85, 7.25, 35.5], "longitudinal_sound_speed_km_per_s": 3.3, "transverse_sound_speed_km_per_s": 1.81, "mean_sound_speed_km_per_s": 2.01, "debye_temperature_K": 206, "minimum_lattice_thermal_conductivity_W_per_m_K": 0.45}, "ground_state": {"method": "r²SCAN", "program": "our DFT code", "energy_above_hull_meV_per_atom": 0, "magnetic_order_without_4f_moments": "none"}, "notes_on_the_results": {"notes": ["The crystal is so anisotropic that its polycrystal's moduli are only a rough guide."]}, "run_times": {"this_property": ["Our DFT code, r²SCAN relaxation in a fixed cell for the elastic constants, 9 runs (32 atoms, 30 k-points): from 30 s (5 steps) to 2.2 min (6 steps) on 16 vCPUs, summing to 9.8 min."]}}